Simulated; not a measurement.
{"formula": "CaMgIn", "space_group": "P-62m", "property": "orbital make-up of the electronic states", "method": {"name": "r²SCAN, with Löwdin's projections of the states", "program": "our DFT code", "known_error": "In our tests on 61 crystals, our DFT code and VASP agreed within 0.05 eV on a centre and 1 point on a share nine times in ten, but another choice of orbitals often changes a share by 10 to 60% of itself, and typically moves a centre by 0.1 eV, or by 0.3 for an early metal's d and 0.7 for a metal's p."}, "notes": ["Our DFT code projects the states on free atoms' orbitals, made orthogonal by Löwdin's method, and our own script averages over energy, so counts and shares are approximate.", "A shell's centre is the mean energy of the middle 80% of its filled states, over all its element's atoms, and its marks are the means around their 10% and 90% points. Its count includes its share of the bonds, so a formally empty shell has one too.", "Energies are from the Fermi level, and states are counted down to −17 eV. A shell may have gaps between its marks, so its centre is a mean and needn't be a level. Weight in a distant band can pull a mark far out, and the centre too.", "Densities of states are of both spins, and are converged to about 5%, except beside narrow peaks and in dips. Those at the Fermi level are averaged over about 0.1 eV, so beside a steep edge they take in its tail.", "The rest of the states lies in shells that aren't named, such as most elements' outer s, or in no orbital, as between the atoms. Most metals' empty p shells aren't projected on, so their neighbours' counts and shares take in part of that weight.", "The empty d shell of Ca is projected on for the shares, and not for the counts.", "The d shell of Ca is wide enough to take in part of the neighbours' states, so its weight at the Fermi level can be too high.", "These states are calculated without spin–orbit coupling, which would split In 5p."], "structure": {"cell": {"a": 8.494, "c": 3.874}, "sites": [["Ca", "3f", 0.3909, 0, 0], ["Mg", "3g", 0.727, 0, 0.5], ["In", "1a", 0, 0, 0], ["In", "2d", "1/3", "2/3", 0.5]], "relaxed_in": "r²SCAN", "starting_structure": "a calculated one from the Open Quantum Materials Database"}, "values": {"filled_shells": {"In 5s": {"electrons_per_atom": 1.6, "centre_eV": -5.36, "lower_mark_eV": -6.7, "upper_mark_eV": -2.3}, "In 5p": {"electrons_per_atom": 3.6, "centre_eV": -1.49, "lower_mark_eV": -3.6, "upper_mark_eV": -0.3}}, "states_at_the_fermi_level_per_eV_per_atom": 0.25, "mean_states_per_eV_per_atom_in_ranges_from_the_fermi_level": {"−1.5 to 0 eV": 0.58, "−0.3 to 0 eV": 0.42, "0 to 0.3 eV": 0.18, "0 to 1.5 eV": 0.43}, "shares_at_the_fermi_level_percent": {"In 5p": 59, "Ca 3d": 30, "In 5s": 3, "the rest": 9}, "states_at_the_fermi_level_per_eV_per_atom_of_its_element": {"Ca 3d": 0.23, "In 5s": 0.019, "In 5p": 0.44}}, "ground_state": {"method": "r²SCAN", "program": "our DFT code", "energy_above_hull_meV_per_atom": 0, "magnetic_order": "none"}, "notes_on_the_results": {"notes": ["Within 1.5 eV of the Fermi level the density of states, per eV and atom and averaged over about 0.1 eV, is highest (0.85) at −0.45 eV. It stays above half of that from −1.43 to −0.18 eV. Within 1.5 eV of the Fermi level it is lowest (0.17) at +0.20 eV."]}, "run_times": {"this_property": ["Our DFT code, r²SCAN single point with density of states, 2 runs (9 atoms, 225 k-points, 1,377-point k-mesh for the density of states): 20 s each on 16 vCPUs (AMD EPYC).", "Of these, the runs added for the analysis of the shells (methods run: r²SCAN) used 5.3 vCPU-minutes.", "Of these, the runs added for the analysis of the Fermi level (methods run: r²SCAN) used 5.3 vCPU-minutes.", "A calculation may also rest on runs that weren't added for it."]}}